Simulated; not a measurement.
{"formula": "Cs3NbBr7", "space_group": "Cm", "property": "relaxed structure and formation energy", "method": {"name": "r²SCAN+rVV10", "program": "dft"}, "notes": ["A learned potential took the relaxation's first steps, and DFT finished it. No distortion of lower symmetry was looked for, except any that an order of spins or orbitals brings, so the crystal may be unstable against one.", "The hull is built from a list of measured and predicted phases of these elements, in the same method. Most of those were relaxed by a learned potential and then loosely by DFT, which in a few left the potential's cell as it was.", "In our tests the cohesive energies of 22 transition metals missed by 0.4 eV per atom on average, and a compound carries its elements' errors in proportion.", "A label such as Cs1 counts that element's sites, in the structure's order.", "The formation energy is relative to bcc Cs, bcc Nb and solid Br₂.", "Our list of phases has no other structure of this formula, so none was compared.", "Without a U, the gap in r²SCAN+rVV10 of a compound with moments on an open d shell can be several times too narrow.", "r²SCAN+rVV10 can choose the wrong magnetic order, or give one to a crystal that really has none."], "caution": "Some of these results are doubtful; see the notes after them.", "structure": {"cell": {"a": 9.487, "b": 10.41, "c": 9.261, "beta": 109.51}, "sites": [["Cs", "2a", 0, 0, 0], ["Cs", "4b", 0.0904, 0.2603, 0.5223], ["Nb", "2a", 0.4978, 0, 0.0424], ["Br", "2a", 0.38, 0, 0.2652], ["Br", "2a", 0.601, 0, 0.8163], ["Br", "2a", 0.8865, 0, 0.596], ["Br", "4b", 0.1847, 0.3262, 0.1855], ["Br", "4b", 0.3134, 0.1754, 0.9016]], "relaxed_in": "r²SCAN+rVV10", "before_relaxation": {"source": "a calculated one from the Alexandria database", "space_group": "Cm", "cell": {"a": 10.124, "b": 10.554, "c": 9.408, "beta": 107.69}, "sites": [["Cs", "2a", 0, 0, 0], ["Cs", "4b", 0.0864, 0.2702, 0.5499], ["Nb", "2a", 0.4875, 0, 0.0616], ["Br", "2a", 0.3673, 0, 0.2777], ["Br", "2a", 0.6044, 0, 0.8483], ["Br", "2a", 0.8866, 0, 0.6017], ["Br", "4b", 0.1551, 0.3247, 0.1976], ["Br", "4b", 0.3139, 0.1715, 0.9172]]}}, "values": {"formation_energy_eV_per_atom": -1.586, "energy_above_hull_meV_per_atom": 91, "cohesive_energy_eV_per_atom": 3.36, "band_gap_eV": 0.48, "gap_is_direct": false, "least_direct_gap_eV": 0.54, "density_g_per_cm3": 4.05, "volume_Å3_per_atom": 39.19, "magnetic_order": "ferromagnetic", "kind_of_order_is_decided_in_this_method": false, "net_moment_μB_per_formula_unit": 1.0, "dimensions_of_bonding": 3, "is_polar": true, "nearest_neighbours_Å": {"Nb–Br": 2.56, "Cs–Br": 3.53}, "neighbours": {"Cs1": "11 Br at 3.53 to 4.31 Å", "Cs2": "7 Br (6 at 3.53 to 3.67 and 1 at 4.16 Å) [2 more Br at 4.99 to 5.08 Å]", "Nb": "6 Br at 2.56 to 2.66 Å [NbBr₆ octahedron]", "Br1, Br2 and Br5": "1 Nb at 2.56 to 2.66 Å and 3 Cs at 3.55 to 3.85 Å", "Br3": "5 Cs (3 at 3.53 and 2 at 3.65 Å)", "Br4": "1 Nb at 2.57 Å and 4 Cs at 3.59 to 4.31 Å"}, "lowest_mixture_of_other_formulas": [{"formula": "Cs2NbBr6", "space_group": "Fm-3m", "share_of_atoms": 0.818, "formation_energy_eV_per_atom": -1.593, "structure_is_from": "Alexandria"}, {"formula": "CsBr", "space_group": "Pm-3m", "share_of_atoms": 0.182, "formation_energy_eV_per_atom": -2.06, "structure_is_from": "the Materials Project"}], "energy_above_that_mixture_meV_per_atom": 91}, "notes_on_the_results": {"notes": ["The magnetic order is undecided, since the lowest states are too close to rank with confidence.", "The band gap is indirect, from the zone-boundary point k = (0.5, 0.5, −0.5) to the zone-boundary point k = (0, 0, 0.5). Both edges of the gap belong to the majority spin. The least direct gap within one spin lies at the zone-boundary point k = (0, 0, 0.5). Here k is in the reciprocal axes of the conventional cell."], "on_the_method": {"known_error": "On compounds with a large volume per atom in our tests, it missed measured formation enthalpies by 0.06 eV per atom and volumes by 1.7% on average. Its competing phases and elements may have used any of our builds. Put on one zero, their energies agreed within 0.13 meV per atom in nine of ten, but about one magnetic run in fifty ended in another state."}}, "run_times": {"relaxation_and_ground_state": ["The learned potential PET-MAD, first guess at the structure, which DFT may not use (11 atoms): 11 s on 4 vCPUs (AMD EPYC).", "r²SCAN+rVV10 single point, 4 runs (11 atoms): from 16 s (32 k-points, light settings) to 32 s (36 k-points, spin-polarised, light settings) on 4 vCPUs (Intel Xeon), summing to 1.7 min.", "r²SCAN+rVV10 single point, 16 runs (spin-polarised): from 10 s (11 atoms, 96 k-points) to 39 s (22 atoms, 24 k-points, light settings) on 16 vCPUs, summing to 4.8 min.", "r²SCAN+rVV10 relaxation, 4 runs (spin-polarised): from 20 s (11 atoms, 45 k-points, 8 steps) to 39 s (22 atoms, 48 k-points, 2 steps) on 16 vCPUs, summing to 2.0 min.", "r²SCAN+rVV10 single point with band energies, 2 runs (11 atoms, 96 k-points, spin-polarised): 60 s (bands at 36 k-points) and 90 s (bands at 108 k-points) on 16 vCPUs (Intel Xeon).", "Together these used 2.6 vCPU-hours."]}}